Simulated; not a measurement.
{"formula": "Na3NpS4", "space_group": "P2/c", "property": "electric field gradients and quadrupole couplings", "method": {"name": "r²SCAN", "program": "dft", "known_error": "In our tests on 74 crystals, none a known magnet or with a U, 83 quadrupole couplings lay typically 10% from the measured ones, but small ones can be far off, and in four salts with nearly degenerate d orbitals Fe's Mössbauer splittings were mostly 1.6 to 3 times too large."}, "notes": ["The gradients are for atoms at rest. Vzz is the tensor's principal value of largest size. A coupling is the size of eQVzz/h, for the isotope's tabulated quadrupole moment Q (Stone, IAEA, INDC(NDS)-0833, 2021). A site's number counts its element's sites in the structure's order.", "Spin–orbit coupling is left out, which can move the gradients at and beside Np. In our tests it moved some heavy elements' by next to nothing, and Bi's in Bi₂Se₃ by over half.", "The gradients are those of the magnetic state, whose order, uneven filling of the orbitals or slight distortion can give a site a gradient or an asymmetry that the structure's symmetry forbids. Where it makes a site's atoms differ, the largest is given. An NQR line leaves out the hyperfine field of that order, which would split it.", "The remaining notes are on the crystal's structure and ground state.", "A partly filled 5f shell has several states in r²SCAN, and a calculation can end in one that is up to 0.1 eV per atom above the lowest, with another gap and another ranking of the magnetic orders.", "The ground state's moments on neptunium are the spins alone, without the orbital moments that spin–orbit coupling brings. The real moments on neptunium, and their order, may be quite different, or they may vanish.", "r²SCAN puts the filled 5f levels of neptunium too high and the empty ones too low, so the real gap may be much wider than r²SCAN's.", "With spin–orbit coupling a gap in r²SCAN is usually too narrow, so it needn't be nearer the real one than the gap without.", "r²SCAN can choose the wrong magnetic order, or give one to a crystal that really has none."], "caution": "The crystal's structure or ground state is in some doubt; see the notes after the results.", "structure": {"cell": {"a": 6.975, "b": 8.046, "c": 6.875, "beta": 110.12}, "sites": [["Na", "2e", 0, 0.1112, 0.25], ["Na", "2e", 0, 0.6288, 0.25], ["Na", "2f", 0.5, 0.8805, 0.25], ["Np", "2f", 0.5, 0.3664, 0.25], ["S", "4g", 0.2622, 0.1471, 0.0248], ["S", "4g", 0.2831, 0.3931, 0.4986]], "relaxed_in": "r²SCAN", "starting_structure": "a calculated one from the Alexandria database"}, "values": {"sites": {"Na1": {"Vzz_1e21_V_per_m2": -1.05, "asymmetry": 0.08, "Vzz_axis": "towards a neighbouring S", "isotope": "23Na", "quadrupole_coupling_size_MHz": 2.63, "highest_NQR_line_MHz": 1.32}, "Na2": {"Vzz_1e21_V_per_m2": 0.93, "asymmetry": 0.55, "Vzz_axis": "towards a neighbouring S", "isotope": "23Na", "quadrupole_coupling_size_MHz": 2.33, "highest_NQR_line_MHz": 1.22}, "Na3": {"Vzz_1e21_V_per_m2": -0.34, "asymmetry": 0.58, "Vzz_axis": "along b", "isotope": "23Na", "quadrupole_coupling_size_MHz": 0.844, "highest_NQR_line_MHz": 0.445}, "Np": {"Vzz_1e21_V_per_m2": null}, "S1": {"Vzz_1e21_V_per_m2": -1.1, "asymmetry": 0.07, "isotope": "33S", "quadrupole_coupling_size_MHz": 1.84, "highest_NQR_line_MHz": 0.92}, "S2": {"Vzz_1e21_V_per_m2": 2.98, "asymmetry": 0.49, "isotope": "33S", "quadrupole_coupling_size_MHz": 5.0, "highest_NQR_line_MHz": 2.6}}}, "ground_state": {"method": "r²SCAN", "program": "dft", "energy_above_hull_meV_per_atom": 34, "magnetic_order": "antiferromagnetic"}, "notes_on_the_results": {"notes": ["In 10²¹ V/m², Vzz comes out as −3.17 (asymmetry 0.18) at Np. That isn't given as a value, since the f shell may be partly filled, and this calculation can't be relied on for which of its orbitals are filled.", "The remaining notes are on the crystal's structure and ground state.", "The ground state's band edges weren't searched for again with spin–orbit coupling, so its gap with that may be too wide."]}, "run_times": {"this_property": ["r²SCAN single point with electric field gradients (32 atoms, 60 k-points, spin-polarised): 64 s on 16 vCPUs (Intel Xeon)."]}}